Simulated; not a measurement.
{"formula": "In2BiAs", "space_group": "I-42d", "property": "surface energy and work function", "of": {"face": "(1 1 0)", "termination": "In, with BiAs at 0.14 Å beneath it as cut"}, "method": {"name": "r²SCAN+rVV10 on a slab", "program": "dft", "known_error": "In our r²SCAN tests, work functions were 0.2 eV too low on average and up to 0.7 (37 faces of 16 crystals), and five elements' mean surface energies within 21% of measurement; compounds' are untested."}, "notes": ["The surface stress is rough: in our test on one face of a metal, it went from 0.8 to 1.9 N/m with the mesh and the thickness.", "The cut breaks 3.5 In–As (2.65 Å) and 3.5 In–Bi (2.89 Å) bonds per nm², for the two new faces together.", "The slab is bare and stoichiometric. A learned potential (PET-OMat) chose its cut and starting positions, from which r²SCAN+rVV10 relaxed it. A reconstruction may have been missed, and no other thickness was tried.", "The values leave out spin–orbit coupling."], "caution": "Some of these results are doubtful; see the notes after them.", "structure": {"cell": {"a": 6.406, "c": 12.705}, "sites": [["In", "8d", 0.2818, 0.25, 0.125], ["Bi", "4a", 0, 0, 0], ["As", "4b", 0, 0, 0.5]], "relaxed_in": "r²SCAN+rVV10", "starting_structure": "a calculated one from the Alexandria database", "slab": {"atoms": 24, "thickness_A": 13.6, "surface_cell": {"a": 7.8, "b": 7.8, "gamma": 109.0}}}, "values": {"surface_energy_J_per_m2": 0.53, "work_function_eV": null, "tensile_surface_stress_averaged_over_directions_N_per_m": 0.6, "outer_atoms_move_out_from_slab_middle_A": {"In": -0.66}}, "ground_state": {"method": "r²SCAN+rVV10", "program": "dft", "energy_above_hull_meV_per_atom": 20, "magnetic_order": "none"}, "notes_on_the_results": {"notes": ["The crystal has next to no gap, but the slab has one of 0.45 eV, and its Fermi level is taken at the middle of that. So its levels are unreliable, and aren't given as values.", "The remaining notes are on the crystal's structure and ground state.", "The ground state's bands, in r²SCAN+rVV10, touch or overlap only slightly, and that functional can close a real gap."]}, "run_times": {"this_property": ["The learned potential PET-OMat, first guess at the structure, which DFT may not use (8 atoms): 14 s on 4 vCPUs (AMD EPYC).", "The learned potential PET-OMat, screening and relaxations of candidate slabs, 3 runs (at most 128 atoms): from 59 s (1 face) to 6.4 min (13 faces) on 16 vCPUs, summing to 8.5 min.", "r²SCAN+rVV10 relaxation in a fixed cell, 4 runs (cell with vacuum): from 43 s (16 atoms, 36 k-points, 5 steps) to 10 min (48 atoms, 18 k-points, 12 steps) on 16 vCPUs (Intel Xeon), summing to 14 min.", "r²SCAN+rVV10 single point, 7 runs: from 30 s (16 atoms, 81 k-points, cell with vacuum) to 5.0 min (48 atoms, 36 k-points, cell with vacuum) on 16 vCPUs, summing to 11 min.", "r²SCAN+rVV10 single point (8 atoms, 735 k-points): 60 s on 4 vCPUs (Intel Xeon 6975P-C).", "r²SCAN+rVV10 single point with band energies, 3 runs (cell with vacuum): from 73 s (16 atoms, 81 k-points, bands at 16 k-points) to 7.9 min (48 atoms, 36 k-points, bands at 17 k-points) on 16 vCPUs, summing to 11 min.", "Together these used 12 vCPU-hours.", "These runs were for 4 cuts of its faces together."]}}